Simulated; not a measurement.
{"formula": "La(OH)3", "space_group": "P6_3/m", "property": "band gap under pressure", "method": {"name": "r²SCAN, from cells of slightly less and more volume with the shape and atoms relaxed, at 0 K", "program": "dft", "known_error": "In our tests of r²SCAN on nine mostly stiff crystals without moments, the gap's dE/d ln V was on average 1.0 eV from the measured one and its dE/dP 7 meV per GPa, though a soft crystal's error per GPa can be many times that."}, "notes": ["The remaining notes are on the crystal's structure and ground state.", "The gap in r²SCAN is typically 20 to 30% too narrow, by our tests."], "values": {"gap_slope_with_pressure_meV_per_GPa": 46.7, "gap_slope_with_log_volume_eV": -2.88, "least_direct_gap_slope_with_log_volume_eV": -2.88, "hydrostatic_bulk_modulus_GPa": 61.7}, "structure": {"cell": {"a": 6.552, "c": 3.841}, "sites": [["La", "2c", "1/3", "2/3", 0.25], ["O", "6h", 0.3913, 0.082, 0.25], ["H", "6h", 0.2762, 0.1324, 0.25]], "relaxed_in": "r²SCAN", "starting_structure": "a calculated one from the Materials Project"}, "ground_state": {"method": "r²SCAN", "program": "dft", "energy_above_hull_meV_per_atom": 0, "band_gap_eV": 4.28, "magnetic_order": "none"}, "notes_on_the_results": {"notes": ["With 2% less and more volume (steps of 0.02 in ln V), and the shape and atoms relaxed, the pressure changes by +1.29 and −1.18 GPa, which is a bulk modulus of 61.7 GPa. Each 1% of volume changes a by 0.42% and c by 0.15%.", "The r²SCAN gap changes by +59 meV when squeezed and by −56 meV when stretched, so dE/d ln V is −2.88 eV and dE/dP is 46.7 meV per GPa.", "The gap stays direct, so the least direct gap has nearly the same slope."]}, "run_times": {"this_property": ["r²SCAN relaxation in a fixed cell, 5 runs (14 atoms, 360 k-points): from 6 s (1 step) to 8 s (4 steps) on 16 vCPUs (AMD EPYC), summing to 36 s.", "r²SCAN single point with band energies, 3 runs (14 atoms, 96 k-points, bands at 53 k-points): 6 s each on 4 vCPUs (AMD EPYC), summing to 18 s.", "Together these used 11 vCPU-minutes."]}}